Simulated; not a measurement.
{"material": "amorphous SiO₂/largely crystalline HfO₂ with an oxide layer of 75% P and 25% Ba", "family": "dipole layers between amorphous silica and largely crystalline hafnia", "design": {"dopant": "P", "codopant": "Ba", "share": 25}, "added_cations_1e14_per_cm2": {"Ba": 1.81, "P": 5.44}, "method": "Learned potentials made this structure. NEP89 quenched the two films, and PET-MAD relaxed them, and then, with every mass set to 25 u, melted the middle of the stack at 5000 K, held it at 3200 K for 4.5 ps, cooled it to 1400 K in 9 ps and then to 100 K, and relaxed it. r²SCAN at 500 eV (PAW, Γ point, dipole correction) then relaxed it for up to 12 steps, towards 0.12 eV/Å. Atoms tagged 0 stayed where the potentials put them, and those tagged 2 moved as one body. The undoped stacks' and crystalline oxides' values were calculated beforehand in the DFT code, with the same PAW files. A threshold shift is the vacuum step of a blank, which is the same stack with a layer of HfO₂, less this stack's. In trials with P alone, no chain of bonds joined the silica to the hafnia in 3 of 16 cells. The shift of such a cell is that of two separate faces with the oxide between them, and not of a bonded gate stack.", "check_against_measurements": "This method missed its check: for six elements, differences between mean shifts were 0.32 V off, where 0.25 was allowed and predicting no change gives 0.44. That supports a large change's direction, and not its size. The other quantities are unchecked. No measured shift was compared for Ba. No measured shift was compared for P.", "limits": "There is no silicon channel, gate metal or fixed charge, and the layer was put at the interface by hand. The potentials have no explicit long-range electrostatics. PET-MAD's energies favour large dipoles more than r²SCAN's do, so it probably exaggerates differences between layers. The slab's free faces can set its gap. The melt's height is fixed by an assumed volume for each oxide, which the added thickness mostly repeats.", "note": "This is one small glass. Its step scatters from glass to glass by 0.6 to 1.2 V, depending on the layer, so only the mean of many is a prediction. A state's shares are as the DFT code divides it among the atoms, and another division would give other shares.", "zero_of_the_shifts": "The blank only adds HfO₂ to HfO₂, which should shift nothing, yet its vacuum step lies 0.26 ± 0.05 V from that of the stack with no layer, for an unknown cause. So the zero of these shifts is unsure by about that much, and those from the blank were mostly more negative than the measured ones.", "threshold_shift_of_all_cells_V": {"mean": -0.817, "standard_error": 0.097, "cells": 127, "mean_from_the_stack_with_no_layer": -0.553}, "r2SCAN": {"vacuum_step_hafnia_less_silica_eV": -2.158, "slab_gap_eV": 3.281, "highest_filled_state_shares": {"O": 0.93, "Si": 0.04, "Hf": 0.0, "P": 0.0, "Ba": 0.02}, "lowest_empty_state_shares": {"O": 0.39, "Si": 0.0, "Hf": 0.61, "P": 0.0, "Ba": 0.0}, "threshold_shift_V": 0.868, "largest_force_left_eV_per_angstrom": 0.064, "dopants": {"Ba": {"effective_coordination_number": 4.87, "oxygen_bond_angstrom": 2.667, "share_of_its_oxygens_on_Si": 0.3, "share_of_its_oxygens_on_Hf": 0.1}, "P": {"effective_coordination_number": 3.93, "oxygen_bond_angstrom": 1.535, "share_of_its_oxygens_on_Si": 0.08, "share_of_its_oxygens_on_Hf": 0.67}}, "Si_O_Si_bridges": 46, "oxygens_on_one_Si": 4, "O_O_bonds": 0}, "structure_from_the_learned_potentials": {"cell_angstrom": [10.5, 10.5, 30.0], "elements": "O Si O Si O O O Si Si Si Si O O O O O O O Si O O O O O O O O Si Si O O O Si Si Si Si O O O O O Si O Si Si O O Si O O O Si Si Si O O Si O O O O O O O O O O Si Si O O Si O O O Hf Hf O O O O Hf Hf O O Hf O O O Hf Hf O Hf O O O O O O Hf Hf Hf O Hf Hf O O O O O O O O O Hf Hf Hf O O O O Hf Hf O O O Hf O O Hf O Hf Hf O Hf O O O O Hf O O O O P O P P O P O O O O O O Ba O O P O O Ba O O O O P O", "tags": "0001110010001000011100110010001011000011000011100001111111001111101111101221112211222212211111211122221112111111111222212222221111212121221222221111111111111111111111111", "positions_angstrom": [[5.39, 8.342, 5.649], [2.246, 3.444, 5.733], [2.34, 6.485, 7.717], [2.511, 9.035, 11.23], [9.062, 5.266, 10.352], [6.222, 9.454, 12.419], [1.194, 2.421, 5.016], [0.856, 8.887, 6.232], [8.917, 4.071, 9.298], [4.861, 2.137, 6.348], [2.404, 6.354, 6.088], [0.125, 1.775, 7.341], [9.805, 9.358, 10.061], [1.341, 10.381, 5.794], [5.27, 7.155, 7.965], [6.27, 3.005, 6.36], [5.158, 4.375, 8.208], [3.342, 3.703, 9.923], [1.71, 1.363, 11.002], [5.742, 6.76, 12.236], [3.773, 2.955, 5.441], [7.704, 4.504, 8.244], [8.834, 9.914, 12.434], [3.499, 4.871, 12.444], [3.962, 6.274, 5.72], [1.108, 8.76, 7.829], [2.502, 8.14, 9.887], [6.443, 4.4, 7.212], [5.823, 9.786, 6.263], [7.312, 9.922, 5.674], [7.463, 10.398, 10.227], [1.628, 7.661, 5.493], [6.522, 5.478, 12.871], [6.956, 2.801, 11.097], [0.986, 2.712, 8.321], [5.941, 8.342, 8.82], [6.418, 5.698, 6.22], [5.719, 9.681, 7.892], [2.76, 0.122, 11.016], [1.04, 8.931, 11.989], [4.353, 1.982, 7.899], [0.433, 1.247, 5.837], [5.031, 0.62, 5.79], [8.786, 10.09, 6.227], [10.214, 9.815, 11.566], [5.277, 8.427, 10.252], [3.672, 8.449, 12.2], [1.553, 7.498, 8.731], [9.752, 8.802, 5.964], [9.444, 0.815, 5.375], [1.853, 4.984, 5.398], [2.661, 4.111, 11.377], [0.001, 5.88, 10.75], [5.271, 8.243, 11.861], [0.29, 0.846, 11.628], [2.116, 2.622, 11.912], [7.375, 10.448, 11.851], [5.678, 2.545, 10.133], [0.121, 3.906, 8.968], [8.699, 10.322, 7.842], [7.578, 8.18, 8.942], [6.75, 4.211, 11.872], [5.832, 4.957, 14.221], [0.323, 6.819, 9.476], [1.538, 1.735, 9.456], [2.088, 3.343, 7.332], [1.305, 4.999, 11.066], [8.421, 9.551, 9.226], [4.59, 3.128, 9.074], [8.303, 2.818, 10.141], [7.127, 1.537, 12.144], [5.295, 6.881, 6.363], [5.785, 7.596, 21.323], [7.786, 0.594, 24.98], [7.458, 9.344, 23.167], [5.183, 5.732, 20.74], [5.119, 9.487, 20.798], [9.076, 7.574, 21.018], [10.227, 0.598, 24.929], [4.93, 9.35, 22.971], [7.774, 7.522, 17.819], [2.19, 4.552, 19.866], [1.096, 4.093, 23.456], [2.536, 4.092, 24.982], [4.977, 7.598, 24.929], [8.932, 5.844, 24.556], [6.427, 9.668, 19.342], [7.786, 4.093, 24.984], [2.209, 2.343, 23.168], [9.677, 9.424, 20.807], [5.57, 4.752, 16.114], [10.249, 0.44, 16.477], [7.219, 2.363, 20.337], [3.429, 8.301, 17.207], [2.536, 0.592, 24.982], [7.861, 2.532, 18.441], [0.772, 4.135, 21.295], [0.77, 0.501, 21.408], [7.458, 2.345, 23.169], [3.681, 5.843, 24.557], [3.682, 9.342, 24.556], [6.346, 4.095, 23.457], [3.597, 4.501, 16.471], [9.707, 5.677, 20.721], [7.236, 9.452, 17.65], [2.208, 9.344, 23.167], [2.279, 2.312, 20.125], [8.88, 5.612, 18.907], [8.886, 3.646, 20.731], [8.796, 0.931, 20.766], [3.594, 0.397, 21.198], [6.143, 0.781, 21.395], [1.379, 9.71, 17.992], [1.312, 4.353, 15.551], [4.209, 2.312, 21.02], [1.095, 0.594, 23.456], [8.932, 2.344, 24.557], [10.227, 4.099, 24.926], [10.181, 2.351, 22.972], [6.278, 4.037, 21.351], [7.787, 7.593, 24.981], [1.096, 7.594, 23.454], [8.932, 9.343, 24.556], [2.536, 7.592, 24.98], [10.18, 9.353, 22.97], [10.18, 5.852, 22.97], [2.093, 0.087, 19.899], [0.355, 1.171, 18.903], [6.091, 2.868, 16.654], [2.254, 7.632, 18.699], [2.208, 5.842, 23.167], [10.37, 2.255, 20.755], [6.346, 7.594, 23.456], [3.479, 8.998, 19.688], [6.345, 0.593, 23.455], [3.508, 6.201, 19.547], [7.459, 5.843, 23.17], [10.227, 7.599, 24.927], [0.979, 8.816, 20.255], [3.681, 2.343, 24.558], [4.931, 2.349, 22.973], [4.976, 4.098, 24.929], [4.977, 0.595, 24.928], [4.93, 5.852, 22.972], [7.606, 6.055, 18.186], [5.363, 2.392, 19.511], [7.494, 2.28, 16.94], [9.491, 5.952, 13.415], [7.385, 0.741, 16.82], [4.582, 8.01, 16.233], [9.796, 4.485, 13.242], [10.117, 6.701, 12.108], [9.372, 9.698, 18.555], [0.926, 6.186, 19.821], [4.125, 8.014, 14.811], [7.381, 5.227, 16.944], [2.232, 6.517, 13.926], [1.868, 6.227, 17.166], [1.754, 3.895, 18.022], [0.035, 0.017, 17.857], [6.417, 5.831, 19.162], [8.518, 2.823, 15.997], [10.442, 2.399, 14.526], [5.196, 6.66, 16.645], [5.682, 9.076, 16.49], [3.695, 4.291, 21.152], [7.947, 6.183, 13.28], [2.095, 4.744, 16.767], [10.079, 6.69, 14.56]]}, "structure_after_r2SCAN": {"cell_angstrom": [10.5, 10.5, 30.0], "elements": "O Si O Si O O O Si Si Si Si O O O O O O O Si O O O O O O O O Si Si O O O Si Si Si Si O O O O O Si O Si Si O O Si O O O Si Si Si O O Si O O O O O O O O O O Si Si O O Si O O O Hf Hf O O O O Hf Hf O O Hf O O O Hf Hf O Hf O O O O O O Hf Hf Hf O Hf Hf O O O O O O O O O Hf Hf Hf O O O O Hf Hf O O O Hf O O Hf O Hf Hf O Hf O O O O Hf O O O O P O P P O P O O O O O O Ba O O P O O Ba O O O O P O", "tags": "0001110010001000011100110010001011000011000011100001111111001111101111101221112211222212211111211122221112111111111222212222221111212121221222221111111111111111111111111", "positions_angstrom": [[5.39, 8.342, 5.649], [2.246, 3.444, 5.733], [2.34, 6.485, 7.717], [2.534, 9.024, 11.235], [9.09, 5.258, 10.374], [6.246, 9.45, 12.421], [1.194, 2.421, 5.016], [0.856, 8.887, 6.232], [8.926, 4.078, 9.298], [4.861, 2.137, 6.348], [2.404, 6.354, 6.088], [0.125, 1.775, 7.341], [9.819, 9.352, 10.056], [1.341, 10.381, 5.794], [5.27, 7.155, 7.965], [6.27, 3.005, 6.36], [5.158, 4.375, 8.208], [3.407, 3.689, 9.966], [1.752, 1.356, 10.991], [5.797, 6.747, 12.268], [3.773, 2.955, 5.441], [7.704, 4.504, 8.244], [8.862, 9.923, 12.432], [3.482, 4.872, 12.499], [3.962, 6.274, 5.72], [1.108, 8.76, 7.829], [2.508, 8.128, 9.894], [6.443, 4.4, 7.212], [5.823, 9.786, 6.263], [7.312, 9.922, 5.674], [7.479, 10.399, 10.232], [1.628, 7.661, 5.493], [6.638, 5.469, 12.84], [6.99, 2.787, 11.075], [0.986, 2.712, 8.321], [5.941, 8.342, 8.82], [6.418, 5.698, 6.22], [5.719, 9.681, 7.892], [2.796, 0.108, 11.006], [1.062, 8.95, 11.995], [4.353, 1.982, 7.899], [0.433, 1.247, 5.837], [5.031, 0.62, 5.79], [8.786, 10.09, 6.227], [10.235, 9.826, 11.554], [5.294, 8.399, 10.265], [3.697, 8.435, 12.217], [1.553, 7.498, 8.731], [9.752, 8.802, 5.964], [9.444, 0.815, 5.375], [1.853, 4.984, 5.398], [2.699, 4.094, 11.401], [0.054, 5.838, 10.745], [5.304, 8.226, 11.876], [0.323, 0.852, 11.604], [2.18, 2.589, 11.933], [7.398, 10.451, 11.856], [5.728, 2.516, 10.1], [0.121, 3.906, 8.968], [8.699, 10.322, 7.842], [7.58, 8.183, 8.939], [6.793, 4.222, 11.806], [6.068, 4.867, 14.218], [0.339, 6.799, 9.479], [1.578, 1.757, 9.455], [2.088, 3.343, 7.332], [1.335, 4.918, 11.016], [8.43, 9.549, 9.227], [4.62, 3.116, 9.075], [8.343, 2.808, 10.135], [7.137, 1.538, 12.143], [5.295, 6.881, 6.363], [6.257, 7.546, 21.353], [8.266, 0.548, 25.008], [7.937, 9.298, 23.195], [5.656, 5.673, 20.772], [5.606, 9.428, 20.803], [9.558, 7.508, 21.024], [10.706, 0.553, 24.957], [5.409, 9.304, 22.999], [8.25, 7.404, 17.792], [2.673, 4.49, 19.898], [1.575, 4.048, 23.484], [3.015, 4.047, 25.01], [5.456, 7.552, 24.957], [9.411, 5.798, 24.584], [6.862, 9.584, 19.286], [8.265, 4.048, 25.012], [2.688, 2.298, 23.196], [10.155, 9.36, 20.83], [5.988, 4.612, 16.117], [10.764, 0.348, 16.496], [7.705, 2.294, 20.339], [3.991, 8.233, 17.293], [3.016, 0.547, 25.01], [8.3, 2.368, 18.438], [1.247, 4.082, 21.326], [1.266, 0.454, 21.446], [7.938, 2.299, 23.196], [4.16, 5.797, 24.585], [4.161, 9.296, 24.584], [6.825, 4.049, 23.485], [4.045, 4.326, 16.555], [10.192, 5.615, 20.721], [7.706, 9.326, 17.611], [2.688, 9.298, 23.195], [2.745, 2.267, 20.15], [9.362, 5.524, 18.91], [9.374, 3.569, 20.719], [9.291, 0.872, 20.785], [4.082, 0.343, 21.209], [6.631, 0.722, 21.41], [1.856, 9.582, 18.021], [1.756, 4.32, 15.58], [4.684, 2.263, 21.053], [1.574, 0.548, 23.484], [9.411, 2.298, 24.585], [10.706, 4.053, 24.954], [10.66, 2.305, 23.0], [6.758, 3.984, 21.382], [8.266, 7.548, 25.009], [1.575, 7.548, 23.482], [9.411, 9.298, 24.584], [3.015, 7.546, 25.008], [10.659, 9.307, 22.998], [10.659, 5.807, 22.998], [2.578, 0.021, 19.927], [0.854, 1.048, 18.934], [6.547, 2.717, 16.622], [2.756, 7.566, 18.719], [2.688, 5.796, 23.195], [10.866, 2.193, 20.776], [6.825, 7.548, 23.484], [3.95, 8.911, 19.756], [6.824, 0.547, 23.483], [4.0, 6.118, 19.569], [7.938, 5.797, 23.198], [10.706, 7.553, 24.954], [1.46, 8.764, 20.327], [4.16, 2.297, 24.586], [5.41, 2.304, 23.001], [5.455, 4.052, 24.956], [5.456, 0.55, 24.956], [5.409, 5.807, 23.0], [8.074, 5.948, 18.198], [5.828, 2.355, 19.539], [7.95, 2.143, 16.927], [9.608, 5.94, 13.43], [7.863, 0.605, 16.772], [5.047, 7.875, 16.23], [9.922, 4.472, 13.329], [10.269, 6.652, 12.132], [9.845, 9.605, 18.568], [1.413, 6.128, 19.847], [4.47, 7.861, 14.853], [7.797, 5.074, 16.998], [2.354, 6.565, 14.02], [2.393, 6.165, 17.166], [2.154, 3.85, 18.06], [0.52, -0.092, 17.874], [6.91, 5.779, 19.213], [8.984, 2.719, 16.024], [10.856, 2.405, 14.486], [5.642, 6.519, 16.645], [6.198, 8.907, 16.4], [4.164, 4.234, 21.206], [8.074, 6.177, 13.192], [2.554, 4.663, 16.8], [10.143, 6.706, 14.585]]}, "run_times": ["melt and quench of 2 cells with the learned potential PET-MAD, 64 runs (169 atoms): 2,009 to 7,471 s each on 4 vCPUs (AMD EPYC, Intel Xeon).", "r²SCAN relaxation, 128 runs (169 atoms): 152 to 1,384 s each on 16 vCPUs (AMD EPYC, Intel Xeon).", "HSE06 single point, 4 runs (169 atoms): 619 to 763 s each on 16 vCPUs (AMD EPYC)."]}